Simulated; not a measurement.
{"material": "amorphous Ga₇₈Sn₂₂ oxide", "family": "amorphous oxide semiconductors", "design": {"base": "Ga", "second": "Sn", "second_percent": 22, "third": null, "third_percent": 0, "fourth": null, "fourth_percent": 0}, "nominal_atomic_percent": {"Ga": 29.89, "O": 61.69, "Sn": 8.43}, "method": "One cell of this glass, which learned potentials quenched from the melt and DFT then relaxed. One cell's values scatter about the glass's. Springs kept the hot anions from pairing. So fast a quench leaves more disorder than a real glass has, and the composition may really crystallise or unmix. VASP then calculated the cells in r²SCAN+rVV10 at one k-point, without spin. A cell counts as relaxed if no force is over 0.15 eV/Å. A learned potential proposes how the ions follow a strain or a field, and directions in which it slides are pinned. That can leave one cell's modulus a fifth too high. The moduli are Voigt's averages, an upper bound. Neighbours are counted within 1.32 times the cation's usual distance to its three nearest anions, and their means are over the cations. The mean bond length averages each kind of bond's median. The formation energy is from the elements' crystals and molecules, whose runs had their own cutoff and k-meshes, with no correction. The electrons' responses are plain r²SCAN's. The spectrum is of independent electrons on a finer mesh, with the empty bands raised by HSE06's shift. Tauc's line is fitted where α is 30,000 to 200,000 per cm, and no gap is given where it ends well below the cells' lowest transitions. The index is at 633 nm, from ε∞ in a finite field, with that spectrum's dispersion.", "check_against_measurements": {"summary": "Against measurements on dense films and bulk glasses of oxides and oxynitrides, this method's mean error, and its root-mean-square error in a change, were: density 1% low and 5% (45 cases); Young's modulus 18% low and 21% (29 cases); index 1% high and 3% (34 cases); dielectric constant κ 3% low and 37% (76 cases); Tauc gap 13% low and 23% (31 cases, and 1 with no value). Over amorphous materials of all sorts, they were 1% high and 2% for 50 bond lengths, and 1% high and 13% for 53 coordination numbers. No formation energy or thermal conductivity was compared.", "properties": {"density": {"bar": "met", "least_change_taken_as_resolved": "12%"}, "Young's modulus": {"bar": "missed, with an error in a change of 21% (23% among films), against a bar of 11% and 64% for predicting no change", "least_change_taken_as_resolved": "26%"}, "refractive index": {"bar": "missed, with an error in a change of 4.1% among films, against a bar of 3.5% and 19% for predicting no change", "least_change_taken_as_resolved": "7%"}, "dielectric constant κ": {"bar": "missed, with an error in a change of 37% (45% among films), against a bar of 15% and 90% for predicting no change", "least_change_taken_as_resolved": "57%"}, "mean bond length": {"bar": "missed, with an error in a change of 2.7% among films, against a bar of 2% and 22% for predicting no change", "least_change_taken_as_resolved": "4%"}, "mean coordination number": {"bar": "missed, with an error in a change of 13% (15% among films), against a bar of 10% and 69% for predicting no change", "least_change_taken_as_resolved": "17%"}}}, "atoms_in_the_cell": {"Ga": 30, "O": 61, "Sn": 8}, "density_g_per_cm3": 5.47, "youngs_modulus_gpa": 113.535, "mean_coordination": 4.816, "mean_bond_length_angstrom": 1.935, "formation_energy_ev_per_atom": -1.914, "static_dielectric_constant": 11.882, "refractive_index": 1.928, "bulk_modulus_gpa": 92.276, "shear_modulus_gpa": 43.838, "electronic_dielectric_constant": 3.586, "hse06_gap_between_levels_at_gamma_ev": 2.847, "failures": [], "structure_from_the_learned_potential": {"cubic_cell_side_angstrom": 10.713, "positions_angstrom": {"Ga": [[7.962, 2.177, 9.44], [3.215, 7.089, 4.391], [0.43, 0.755, 8.721], [2.569, 3.196, 2.009], [8.697, 4.85, 10.248], [7.676, 8.119, 7.879], [3.477, 10.272, 8.364], [2.07, 0.763, 0.15], [9.168, 6.062, 2.076], [0.145, 8.119, 7.905], [6.674, 7.218, 10.423], [7.394, 0.828, 1.82], [6.117, 5.745, 5.407], [10.532, 10.105, 6.08], [4.404, 4.93, 2.969], [9.222, 5.784, 6.248], [9.844, 3.325, 1.717], [2.163, 9.758, 3.409], [2.059, 8.518, 0.421], [0.159, 7.615, 4.664], [8.488, 2.225, 6.373], [10.46, 3.727, 8.062], [4.566, 1.456, 2.568], [6.279, 10.085, 10.098], [8.026, 8.187, 4.369], [3.65, 5.616, 10.628], [2.754, 3.34, 8.729], [2.961, 7.101, 7.672], [7.223, 3.426, 3.512], [0.894, 5.819, 10.304]], "O": [[3.246, 1.678, 1.123], [10.477, 5.198, 1.071], [1.615, 7.937, 3.639], [9.762, 2.033, 8.371], [8.255, 9.901, 1.89], [3.62, 2.982, 6.105], [9.223, 3.99, 6.683], [6.06, 4.87, 3.787], [6.737, 6.679, 8.554], [2.745, 5.245, 3.886], [3.871, 8.719, 7.417], [7.596, 8.852, 9.572], [9.338, 7.413, 3.205], [4.395, 6.893, 2.815], [10.182, 5.163, 9.165], [1.459, 3.901, 7.438], [6.39, 8.826, 3.958], [7.08, 2.539, 5.164], [2.162, 4.453, 10.068], [3.057, 9.35, 1.751], [7.798, 6.51, 5.353], [3.688, 4.486, 1.353], [1.166, 0.014, 4.914], [0.597, 10.559, 2.515], [1.409, 7.2, 8.809], [1.789, 1.896, 9.396], [4.746, 0.514, 6.126], [5.523, 5.685, 10.619], [5.67, 8.573, 0.508], [1.245, 2.64, 4.98], [9.018, 3.1, 0.114], [6.002, 4.47, 6.728], [2.333, 6.752, 0.478], [0.892, 8.455, 6.274], [4.611, 3.152, 8.594], [7.051, 9.113, 6.523], [9.524, 8.972, 5.025], [10.312, 9.968, 7.975], [8.125, 6.315, 0.513], [3.801, 9.006, 4.35], [5.592, 10.705, 2.094], [8.706, 4.385, 2.841], [0.808, 2.774, 2.299], [2.169, 0.466, 7.361], [0.159, 0.496, 10.635], [5.016, 0.125, 9.084], [3.175, 0.673, 3.658], [7.351, 0.857, 10.596], [6.413, 2.32, 2.31], [0.054, 5.79, 5.243], [3.881, 5.874, 8.662], [2.526, 6.328, 6.101], [7.213, 1.778, 7.676], [0.205, 8.293, 0.458], [9.108, 1.771, 2.678], [9.285, 7.21, 7.531], [2.389, 9.886, 9.887], [9.659, 1.073, 5.555], [3.933, 3.04, 3.323], [4.914, 7.052, 5.612], [7.41, 3.996, 9.203]], "Sn": [[0.057, 1.411, 3.793], [10.021, 9.862, 1.146], [4.974, 8.789, 2.427], [5.213, 9.101, 5.806], [5.503, 2.417, 6.711], [1.871, 4.512, 5.52], [5.702, 4.95, 8.674], [2.784, 1.229, 5.554]]}}, "structure_relaxed_by_dft": {"cubic_cell_side_angstrom": 10.684, "positions_angstrom": {"Ga": [[7.946, 2.166, 9.418], [3.197, 7.063, 4.366], [0.406, 0.75, 8.727], [2.559, 3.199, 2.014], [8.66, 4.844, 10.216], [7.669, 8.121, 7.85], [3.457, 10.273, 8.33], [2.049, 0.751, 0.177], [9.162, 6.05, 2.086], [0.152, 8.093, 7.919], [6.668, 7.208, 10.389], [7.386, 0.827, 1.832], [6.113, 5.75, 5.388], [10.538, 10.078, 6.091], [4.401, 4.915, 2.96], [9.199, 5.769, 6.233], [9.827, 3.324, 1.718], [2.151, 9.727, 3.393], [2.057, 8.482, 0.388], [0.162, 7.594, 4.659], [8.465, 2.205, 6.372], [10.43, 3.721, 8.048], [4.564, 1.471, 2.541], [6.248, 10.071, 10.091], [8.013, 8.208, 4.347], [3.652, 5.588, 10.595], [2.745, 3.321, 8.696], [2.954, 7.093, 7.638], [7.211, 3.409, 3.509], [0.896, 5.806, 10.301]], "O": [[3.246, 1.684, 1.113], [10.483, 5.176, 1.101], [1.606, 7.905, 3.609], [9.713, 2.023, 8.346], [8.216, 9.84, 1.933], [3.603, 2.99, 6.09], [9.19, 3.973, 6.66], [6.06, 4.864, 3.775], [6.713, 6.678, 8.511], [2.704, 5.22, 3.837], [3.866, 8.712, 7.398], [7.592, 8.844, 9.559], [9.337, 7.431, 3.183], [4.397, 6.872, 2.804], [10.155, 5.164, 9.147], [1.453, 3.891, 7.408], [6.362, 8.814, 3.938], [7.048, 2.506, 5.154], [2.151, 4.431, 10.045], [3.04, 9.344, 1.723], [7.791, 6.52, 5.327], [3.716, 4.446, 1.337], [1.178, 0.002, 4.889], [0.563, 10.501, 2.503], [1.432, 7.178, 8.814], [1.769, 1.886, 9.384], [4.726, 0.516, 6.107], [5.532, 5.664, 10.588], [5.627, 8.545, 0.49], [1.224, 2.63, 4.948], [8.997, 3.091, 0.116], [5.994, 4.461, 6.7], [2.351, 6.723, 0.518], [0.918, 8.418, 6.282], [4.603, 3.137, 8.563], [7.037, 9.112, 6.488], [9.513, 8.97, 5.023], [10.27, 9.93, 7.98], [8.115, 6.313, 0.526], [3.782, 8.986, 4.328], [5.582, 10.674, 2.063], [8.693, 4.38, 2.858], [0.804, 2.723, 2.29], [2.146, 0.489, 7.317], [0.128, 0.472, 10.628], [4.995, 0.157, 9.069], [3.174, 0.675, 3.63], [7.358, 0.843, 10.583], [6.382, 2.327, 2.29], [0.056, 5.756, 5.21], [3.873, 5.853, 8.63], [2.526, 6.294, 6.073], [7.178, 1.754, 7.668], [0.191, 8.233, 0.416], [9.047, 1.769, 2.695], [9.268, 7.189, 7.516], [2.362, 9.861, 9.834], [9.644, 1.061, 5.552], [3.922, 3.034, 3.347], [4.896, 7.045, 5.613], [7.388, 3.985, 9.164]], "Sn": [[0.041, 1.382, 3.779], [9.961, 9.78, 1.14], [4.948, 8.773, 2.41], [5.194, 9.091, 5.785], [5.488, 2.412, 6.693], [1.853, 4.492, 5.487], [5.691, 4.943, 8.639], [2.778, 1.239, 5.516]]}}, "run_times": ["melt and quench on the learned potential PET-MAD-S 1.6 (with VASP's single points, to correct its pressure), 6 runs (99 to 102 atoms): 1,742 to 4,107 s each on 16 vCPUs (AMD EPYC, Intel Xeon).", "r²SCAN+rVV10 relaxation in VASP, 6 runs (99 to 102 atoms): 657 to 1,339 s each on 16 vCPUs (AMD EPYC, Intel Xeon).", "r²SCAN response to a field in VASP, 4 runs (99 to 102 atoms): 1,254 to 4,072 s each on 16 vCPUs (AMD EPYC, Intel Xeon).", "r²SCAN+rVV10 force constants in VASP, 4 runs (99 to 102 atoms): 1,275 to 2,146 s each on 16 vCPUs (AMD EPYC, Intel Xeon).", "r²SCAN+rVV10 elastic constants in VASP, 6 runs (99 to 102 atoms): 1,861 to 4,607 s each on 16 vCPUs (AMD EPYC, Intel Xeon).", "HSE06 levels in VASP, 4 runs (99 to 102 atoms): 264 to 393 s each on 16 vCPUs (AMD EPYC).", "r²SCAN optical spectrum in VASP, 4 runs (99 to 102 atoms): 1,389 to 3,119 s each on 16 vCPUs (AMD EPYC, Intel Xeon)."]}